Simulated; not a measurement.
{"formula": "Ca5P3H", "space_group": "P6_3/mcm", "property": "large polarons", "method": {"name": "r²SCAN, by Fröhlich's model and Feynman's solution of it, from the band masses, the Born charges and the vibrations at Γ", "program": "dft", "known_error": "In our tests on six simple semiconductors and halides, the electrons' coupling lay within 20% of the value that follows from measurements in five (listed by Devreese, arXiv:cond-mat/0004497) and was half of it in CuCl (whose measured phonon we took from memory), and holes, edges of d or f bands and compounds of Pb, Bi or Po weren't tested."}, "notes": ["Masses are in electron masses, at the polar phonons' energy from each band edge, and α is the Fröhlich coupling. The model leaves out short-range forces, which can trap a carrier whatever its α.", "Here k is in the reciprocal vectors of the cell that is given."], "caution": "Some of these results are doubtful; see the notes after them.", "structure": {"cell": {"a": 8.245, "c": 6.555}, "sites": [["Ca", "4d", "1/3", "2/3", 0], ["Ca", "6g", 0.2492, 0, 0.25], ["P", "6g", 0.6094, 0, 0.25], ["H", "2b", 0, 0, 0]], "relaxed_in": "r²SCAN", "starting_structure": "a calculated one from the Materials Project"}, "values": {"electron_frohlich_coupling": 2.11, "electron_polaron_binding_meV": 74, "electron_polaron_mass_m_e": 1.9, "hole_frohlich_coupling": 1.0, "hole_polaron_binding_meV": 34, "hole_polaron_mass_m_e": 0.32, "mean_longitudinal_polar_phonon_meV": 33}, "ground_state": {"method": "r²SCAN", "program": "dft", "energy_above_hull_meV_per_atom": 0, "magnetic_order": "none"}, "notes_on_the_results": {"notes": ["ε∞ is 7.81 and ε₀ is 32.2, and 1/ε∞ − 1/ε₀, as a mean over directions, is 0.0907. The longitudinal polar modes that screen most lie between 11 and 89 meV. One mean stands for them only roughly.", "Electrons, at a point near k = (0.29, 0.29, 0): the conductivity mass is 1.1, and α uses ⟨√m⟩² = 1.3. Summed over the polar modes, α is 2.11, and with a mean phonon of 34 meV the length √(ħ/2mω) is 9.3 Å. The polaron is bound by 74.3 meV, and its mass is 1.9. With the band's anisotropy, the coupling is taken to add to the polaron's mass as α = 2.77 would in a round band. By direction and band, the masses run from about 0.57 to 2.5 or more, so one mass stands for them only roughly. Another valley at Γ, 0.15 eV further from the gap, is left out.", "Holes, at Γ: the conductivity mass is 0.27, and α uses ⟨√m⟩² = 0.28. Summed over the polar modes, α is 1.00, and with a mean phonon of 34 meV the length √(ħ/2mω) is 20.3 Å. The polaron is bound by 34.2 meV, and its mass is 0.32.", "The lowest vibration at Γ, at 11 cm⁻¹, is too near zero to tell whether the crystal would distort.", "With so narrow a calculated gap, ε∞ and a light band's mass can be far off, and the polarons' values with them.", "The remaining notes are on the crystal's structure and ground state.", "At its size, the gap in r²SCAN is typically 20 to 40% too narrow, by our tests, and can be under half the real one."]}, "run_times": {"this_property": ["r²SCAN DFPT Γ-point phonons, permittivity and Born charges with their ground state (18 atoms, 80 k-points, further k-points of its own for the field's response): 82 s on 16 vCPUs (AMD EPYC).", "r²SCAN DFPT Γ-point phonons with their ground state (18 atoms, 288 k-points): 93 s on 16 vCPUs (AMD EPYC).", "r²SCAN single point with band energies, 2 runs (18 atoms, 80 k-points): 11 s (bands at 42 k-points) and 12 s (bands at 99 k-points) on 16 vCPUs (AMD EPYC).", "r²SCAN single point with band energies, 3 runs (18 atoms, 80 k-points): from 12 s (bands at 1 k-point) to 13 s (bands at 3 k-points) on 4 vCPUs (AMD EPYC), summing to 38 s.", "Together these used 55 vCPU-minutes."]}}